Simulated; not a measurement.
{"formula": "ScMgIr4", "space_group": "F-43m", "property": "relaxed structure and formation energy", "method": {"name": "r²SCAN", "program": "our DFT code", "known_error": "On alloys and other crystals with few anions or none in our tests, it missed measured formation enthalpies by 0.05 eV per atom and volumes by 1.5% on average. Its competing phases and elements may have used any of our builds. Put on one zero, their energies agreed within 0.13 meV per atom in nine of ten, but about one magnetic run in fifty ended in another state."}, "notes": ["A learned potential took the relaxation's first steps, and DFT finished it. No distortion of lower symmetry was looked for, except any that an order of spins or orbitals brings, so the crystal may be unstable against one.", "The values with spin–orbit coupling rest on a further run, with no atom moved. All the others leave it out. In our tests on six compounds, our DFT code and VASP differed by 0.01 eV per atom on average in the coupling's effect on the formation energy.", "The hull is built from a list of measured and predicted phases of these elements, in the same method. Most of those were relaxed by a learned potential and then loosely by DFT, which in a few left the potential's cell as it was.", "In our tests the cohesive energies of 22 transition metals missed by 0.4 eV per atom on average, and a compound carries its elements' errors in proportion.", "The states at the Fermi level are averaged over about 0.1 eV.", "The formation energy is relative to hcp Sc (ferromagnetic in r²SCAN, unlike the real metal; the moments lower that metal by about 40 meV per Sc atom), hcp Mg and fcc Ir.", "Our list of phases has no other structure of this formula, so none was compared."], "structure": {"cell": {"a": 7.336}, "sites": [["Sc", "4a", 0, 0, 0], ["Mg", "4c", 0.25, 0.25, 0.25], ["Ir", "16e", 0.6248, 0.6248, 0.6248]], "relaxed_in": "r²SCAN", "before_relaxation": {"source": "a calculated one from the Alexandria database", "space_group": "F-43m", "cell": {"a": 7.391}, "sites": [["Sc", "4a", 0, 0, 0], ["Mg", "4c", 0.25, 0.25, 0.25], ["Ir", "16e", 0.6249, 0.6249, 0.6249]]}}, "values": {"formation_energy_eV_per_atom": -0.544, "energy_above_hull_meV_per_atom": 56, "cohesive_energy_eV_per_atom": 6.25, "band_gap_eV": 0.0, "states_at_fermi_level_per_eV_per_atom": 0.86, "unenhanced_sommerfeld_coefficient_mJ_per_K2_per_mol_of_atoms": 2.03, "density_g_per_cm3": 14.1, "volume_Å3_per_atom": 16.45, "magnetic_order": "none", "formation_energy_with_spin_orbit_eV_per_atom": -0.558, "band_gap_with_spin_orbit_eV": 0.0, "states_at_fermi_level_with_spin_orbit_per_eV_per_atom": 0.98, "dimensions_of_bonding": 3, "is_polar": false, "nearest_neighbours_Å": {"Ir–Ir": 2.59, "Mg–Ir": 3.04, "Sc–Ir": 3.04}, "neighbours": {"Sc": "12 Ir at 3.04 Å and 4 Mg at 3.18 Å", "Mg": "12 Ir at 3.04 Å and 4 Sc at 3.18 Å", "Ir": "6 Ir (3 at 2.59 and 3 at 2.60 Å), 3 Mg at 3.04 Å and 3 Sc at 3.04 Å [icosahedron]"}, "lowest_mixture_of_other_formulas": [{"formula": "ScMg3Ir8", "space_group": "P3m1", "share_of_atoms": 0.5, "formation_energy_eV_per_atom": -0.467, "structure_is_by_analogy": true}, {"formula": "Sc3MgIr8", "space_group": "P3m1", "share_of_atoms": 0.5, "formation_energy_eV_per_atom": -0.733, "structure_is_by_analogy": true}], "energy_above_that_mixture_meV_per_atom": 56}, "notes_on_the_results": {"notes": ["No lower state came from starting with parallel or opposed spins."]}, "run_times": {"relaxation_and_ground_state": ["The learned potential PET-MAD, first guess at the structure, which DFT may not use (6 atoms): 11 s on 4 vCPUs (Intel Xeon).", "Our DFT code, r²SCAN single point, 17 runs: from 6 s (6 atoms, 7×7×7 k-mesh, light settings) to 31 s (12 atoms, 256 k-points, spin-polarised, light settings) on 4 vCPUs (AMD EPYC), summing to 4.2 min.", "Our DFT code, r²SCAN single point, 2 runs (12 atoms, 216 k-points, spin-polarised, light settings): 9 to 14 s each on 16 vCPUs (AMD EPYC).", "Our DFT code, r²SCAN relaxation (6 atoms, 7×7×7 k-mesh, 4 steps): 9 s on 4 vCPUs (AMD EPYC).", "Our DFT code, r²SCAN single point with band energies (6 atoms, 432 k-points, bands at 96 k-points): 17 s on 4 vCPUs (AMD EPYC).", "Our DFT code, r²SCAN single point with density of states (6 atoms, 6×6×6 k-mesh, 12×12×12 k-mesh for the density of states): 10 s on 4 vCPUs (Intel Xeon).", "Our DFT code, r²SCAN+SOC single point with density of states (6 atoms, 6×6×6 k-mesh, 12×12×12 k-mesh for the density of states): 12 s on 16 vCPUs (AMD EPYC).", "Together these used 29 vCPU-minutes."]}}